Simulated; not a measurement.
{"formula": "Bi2InCrO6", "space_group": "P2_1/c", "property": "magnetic ordering temperature, exchange couplings and magnons", "method": {"name": "r²SCAN+U (U = 1 eV on Cr) fit to collinear orders' energies, with a classical Monte Carlo", "program": "The DFT code and UppASD 6.0.2", "known_error": "On oxides and fluorides with a U it was mostly too low, and came within a quarter of the measured ordering temperature for 7 of 9 in our first test but only 1 of 11 in a second, where it gave 0.1 to 2 times the measured one, and it was far too high for a ferromagnetic iodide."}, "notes": ["These values belong to the calculated collinear order, which may well not be the real one, and another order would have others.", "The couplings are from the energies of collinear orders, with the relaxed crystal held. 17 runs were made, in cells of up to 40 atoms. The k-meshes have 18 to 36 points.", "The Curie–Weiss temperature is much rougher than an ordering temperature, and can have the wrong sign where couplings compete.", "A coupling's neighbours are the number of such pairs that an atom of its first site has, on average.", "With the same couplings, quantum spins S would have mean-field and Curie–Weiss temperatures (S + 1)/S times as large as these classical ones.", "With a U the couplings and magnons may still be too strong. Classical spins order too low, which can hide that in the temperature.", "The values leave out spin–orbit coupling.", "The remaining notes are on the crystal's structure and ground state.", "In our tests on oxides, the gap in r²SCAN with a U missed measured ones by 0.5 eV on average, and was about as often too wide as too narrow.", "With spin–orbit coupling a gap in r²SCAN+U is usually too narrow, so it needn't be nearer the real one than the gap without.", "r²SCAN+U can choose the wrong magnetic order, or give one to a crystal that really has none."], "caution": "The crystal's structure or ground state is in some doubt; see the notes after the results.", "structure": {"cell": {"a": 5.473, "b": 5.841, "c": 9.632, "beta": 124.46}, "sites": [["Bi", "4e", 0.2348, 0.0469, 0.7448], ["In", "2a", 0, 0, 0], ["Cr", "2d", 0.5, 0, 0.5], ["O", "4e", 0.1452, 0.1785, 0.4554], ["O", "4e", 0.2692, 0.7047, 0.4443], ["O", "4e", 0.3722, 0.0371, 0.2605]], "relaxed_in": "r²SCAN+U (U = 1 eV on Cr)", "starting_structure": "a calculated one from the Alexandria database"}, "values": {"curie_temperature_K": 6.8, "mean_field_temperature_K": 9.9, "curie_weiss_temperature_K": 9.9, "model_keeps_the_order": true, "magnon_bandwidth_meV": 3.1, "spin_wave_stiffness_meV_Å2": 5.5, "exchange_stiffness_pJ_per_m": 0.05, "mean_spins_with_what_they_induce_μB": {"Cr": 3.0}, "chief_couplings": [{"pair": "Cr–Cr", "distance_Å": 5.47, "neighbours": 2, "J_meV": 0.57}, {"pair": "Cr–Cr", "distance_Å": 5.64, "neighbours": 4, "J_meV": 0.27}, {"pair": "Cr–Cr", "distance_Å": 5.64, "neighbours": 4, "J_meV": -0.07}, {"pair": "Cr–Cr", "distance_Å": 5.84, "neighbours": 2, "J_meV": 0.33}, {"pair": "Cr–Cr", "distance_Å": 7.94, "neighbours": 2, "J_meV": -0.03}, {"pair": "Cr–Cr", "distance_Å": 8.0, "neighbours": 2, "J_meV": 0.01}]}, "ground_state": {"method": "r²SCAN+U", "program": "dft", "energy_above_hull_meV_per_atom": 45, "magnetic_order": "ferromagnetic", "kind_of_order_is_decided_in_this_method": false}, "notes_on_the_results": {"notes": ["They are fitted to E = −Σ J e·e over pairs of unit vectors, so a positive J favours parallel spins. There are 6 couplings, out to 8.0 Å, which take in those of longer bonds. The fit has no separate term for one bond within that reach, at 8.00 Å, so its coupling is either missing or taken in by others. The fit misses the energies by 0.01 meV per spin, where those energies span 2.2 meV per spin.", "All of one atom's couplings add up to: Cr +2.55 meV.", "In the model this order is stable against every small turn, so no spiral, canting or other order lies lower.", "The magnons are from linear spin-wave theory without anisotropy. Their stiffness is the geometric mean of three principal values that run from 1.1 to 15 meV Å².", "The remaining notes are on the crystal's structure and ground state.", "The magnetic order is undecided, since the lowest states are too close to rank with confidence.", "The gap depends on the order: in r²SCAN+U and on the same k-points, another state, with opposed spins and no net moment, has a gap that is 0.30 eV wider."]}, "run_times": {"this_property": ["r²SCAN+U single point, 16 runs (spin-polarised): from 11 s (40 atoms, 18 k-points) to 22 s (40 atoms, 3×3×3 k-mesh) on 16 vCPUs (AMD EPYC), summing to 4.0 min.", "r²SCAN+U single point (20 atoms, 36 k-points, spin-polarised): 19 s on 4 vCPUs (AMD EPYC).", "UppASD, classical Heisenberg Monte Carlo temperature scan with the model's ground state and spin waves (2 spins and 16 couplings per cell, supercells of some thousands of spins): 25 s on 16 vCPUs (AMD EPYC).", "Together these used 72 vCPU-minutes."]}}